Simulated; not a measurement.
{"formula": "Ca2MgSn3Te6", "space_group": "C2/m", "property": "lattice thermal conductivity", "of": {"temperature_K": 600}, "method": {"name": "the phonons' Boltzmann equation with three-phonon, four-phonon and isotope scattering, and wave-like tunnelling between branches, on forces from r²SCAN+rVV10", "program": "The DFT code, phono3py 4.13 and FourPhonon 1.3, with our own scripts for the force constants", "known_error": "In our tests near 300 K, some in PBEsol, crystals that were too anharmonic for this method or had imaginary modes came out at 0.3 to 4 times the measured value."}, "notes": ["Ca and Mg are ordered here on sites with like surroundings, over which a real sample may mix them at random. The conductivity is the ordered model's. Scattering by disorder is left out, so the disordered alloy's may be several times lower, above all where it mixes unlike masses.", "An element's sites are numbered in the order in which the structure lists them.", "Wavevectors q are in the reciprocal axes of the conventional cell.", "The values leave out spin–orbit coupling.", "The remaining notes are on the crystal's structure and ground state.", "Without spin–orbit coupling, a narrow gap in r²SCAN+rVV10 of a compound of Sb, Te, Hg or Tl can be too wide as well as too narrow."], "caution": "Some of these results are doubtful; see the notes after them.", "structure": {"cell": {"a": 19.424, "b": 4.456, "c": 8.95, "beta": 103.52}, "sites": [["Ca", "4i", 0.3347, 0, 0.6676], ["Mg", "2a", 0, 0, 0], ["Sn", "2c", 0, 0, 0.5], ["Sn", "4i", 0.3343, 0, 0.164], ["Te", "4i", 0.1578, 0, 0.0803], ["Te", "4i", 0.1671, 0, 0.5829], ["Te", "4i", 0.4977, 0, 0.2364]], "relaxed_in": "r²SCAN+rVV10", "starting_structure": "a calculated one from the Alexandria database"}, "values": {"conductivity_W_per_m_K": null}, "ground_state": {"method": "r²SCAN+rVV10", "program": "dft", "energy_above_hull_meV_per_atom": 62, "magnetic_order": "none"}, "notes_on_the_results": {"notes": ["The conductivity isn't settled, since in displacements as large as thermal motion's at 600 K the cubic forces are 34.9% of the harmonic ones, and we trust force constants of the lattice at rest only up to 30%. The fitted force constants give no imaginary phonon.", "Its phonons' widths are on average 26.2% of their frequencies, counting none as over 100%, where we trust this perturbation theory only up to 8%. Without four-phonon scattering, whose calculated rates are unsure once they are so high, the mean width would be 13.7%. The solution itself came to 0.58 W/(m K), as a mean over directions. That and the figures below may be far off, and count as no values. In our tests, crystals that were too anharmonic mostly came out at 0.4 to 0.9 times their measured conductivities, but CuI at 4 times. The force constants were fitted to the forces in 118 randomly displaced supercells, with Born charges found by perturbation theory with r²SCAN.", "By direction, the solution came to 0.59 W/(m K) along a, 0.58 along b and 0.56 along c, and its principal values are 0.54, 0.58 and 0.63. The lowest lies 27° from c.", "The heat capacity is 1.31 MJ/(m³ K). In displacements as large as classical thermal motion's, the cubic forces are 35% of the harmonic ones. The strongest bonds set that figure, which says little of a loosely held atom. Over all the modes, most of which carry little heat, the phonons' widths are on average 26.2% of their frequencies, and would be 13.7% without four-phonon scattering. Four-phonon collisions make 27% of the scattering of those that carry the heat.", "Half of the heat is carried by phonons below 25 cm⁻¹, and nine tenths below 86, in a spectrum that reaches 224. Half is carried by free paths of over 8.1 nm, in modes that hold 0.55% of the heat capacity. Half is carried by phonons that are faster than 1.7 km/s, and half by those that live longer than 3.9 ps. These medians follow whichever modes still carry the heat, so more scattering can raise them.", "By frequency, in steps of 20 cm⁻¹ from zero, the shares of the heat are 40, 33, 8, 7, 6 and 3%, with 3% above 120. By branch, counted from the lowest at each wavevector, the first 6 carry 46, 22, 7, 1, 1 and 1%, and the other 30 together 22%.", "These are the 8 modes with the largest shares of the heat on this mesh of 630 wavevectors, each with its number of equivalent wavevectors, its frequency, speed and lifetime, and their joint share: branch 2 at q = (1/3, 0, 0), ×2, 10 cm⁻¹, 1.7 km/s, 90 ps, 5.9%; branch 1 at q = (0, 1/15, 0), ×2, 8 cm⁻¹, 1.7 km/s, 100 ps, 5.5%; branch 1 at q = (1/3, 0, 0), ×2, 10 cm⁻¹, 1.6 km/s, 81 ps, 4.7%; branch 1 at q = (0, 1/15, 1/7), ×4, 13 cm⁻¹, 1.7 km/s, 43 ps, 4.3%; branch 1 at q = (0, 0, 1/7), ×2, 11 cm⁻¹, 2.5 km/s, 26 ps, 3.3%; branch 1 at q = (1/3, 1/15, −1/7), ×4, 15 cm⁻¹, 1.7 km/s, 31 ps, 3.2%; branch 2 at q = (0, 1/15, 1/7), ×4, 13 cm⁻¹, 2.1 km/s, 17 ps, 2.7%; branch 1 at q = (1/3, 1/15, 1/7), ×4, 18 cm⁻¹, 1.7 km/s, 19 ps, 1.6%. The modes nearest Γ also stand for the longer waves that the mesh misses, so their shares, and those of the lowest frequencies, depend on the mesh. The four-phonon rates are sampled at random, so the lifetime and share of a mode that is scattered mostly that way can be far off.", "It would be 31% higher without four-phonon scattering, the same with one isotope of each element, and the same by relaxation times, which treat every collision as resisting the flow. Tunnelling between modes gives 48% of it, or 0.28 W/(m K), which is left out of the shares of the heat above. Our own correction for the longest sound waves, which phono3py's mesh samples poorly, gives 8% of the conductivity. In grains of 100 nm, whose walls scatter every phonon, it is 0.52 W/(m K), or 90% as much. That includes 0.28 W/(m K) of tunnelling, which was calculated again with the walls' scattering added to the modes' widths. Of the heat in those grains, tunnelling aside, half is carried below 30 cm⁻¹ and nine tenths below 93, and the lowest three branches carry 68%. With tunnelling, the conductivity within such a grain is 0.50 W/(m K) along a, 0.52 along b and 0.52 along c. Tunnelling isn't calculated again for the mean values without four-phonon scattering and with one isotope of each element, but is held at 0.28 W/(m K).", "By the fitted force constants, the lowest optical mode at Γ is 35 cm⁻¹, moving the atoms mostly along b, with 83% of its kinetic energy on Sn (77% on Sn1) and 10% on Te; and the lowest mode of the waves that double the cell, at the zone-boundary point q = (1, 0, 0), is 25 cm⁻¹, moving the atoms mostly along b, with 59% of its kinetic energy on Te (34% on Te3 and 13% on Te1) and 34% on Sn (24% on Sn1 and 10% on Sn2). Under 40 cm⁻¹ the fit can be off by tens of cm⁻¹, and can hide a weak instability. A mode can be low because its atoms are heavy, so these shares needn't show which atom is held most loosely.", "At 600 K its phonons are strongly damped. Heat then also shifts their frequencies, which is left out, and can change the value by a third or more.", "A separate calculation of its harmonic spectrum, by frozen waves, found no imaginary mode at its own wavevectors."]}, "run_times": {"this_property": ["Drawing of randomly displaced supercells: 1 s on 4 vCPUs (Intel Xeon).", "r²SCAN+rVV10 single point, 122 runs: from 7 s (48 atoms, 4 k-points) to 56 s (60 atoms, 2×2×2 k-mesh) on 16 vCPUs, summing to 34 min.", "r²SCAN DFPT permittivity and Born charges with their ground state (12 atoms, 80 k-points, further k-points of its own for the field's response): 2.7 min on 16 vCPUs (AMD EPYC).", "phono3py and FourPhonon, phonon Boltzmann transport with three-phonon scattering and randomly sampled four-phonon processes, after a fit of force constants to given forces (12 atoms, 630 three-phonon q-points): 3.8 min on 16 vCPUs (AMD EPYC).", "Together these used 11 vCPU-hours."]}}